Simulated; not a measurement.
{"material": "amorphous Ti₀.₈Zr₀.₂O₂ on Ge", "family": "amorphous insulators on silicon, germanium and other cubic channels", "design": {"channel": "Ge", "host": "Ti", "guest": "Zr", "share": 0.2, "nitrogen": 0}, "what": "one cell of amorphous Ti₀.₈Zr₀.₂O₂", "formula": "Ti28Zr7O70", "method": "Quenched from the melt with the learned potential PET-MAD, which also gave the vibrations, and relaxed with its cell in r²SCAN (our DFT code). The gap with vibrations is from one snapshot, so its difference from the gap at rest is noisy. A gap is at Γ. It passes over one filled level for every 20 anions, and up to as many empty ones that are spread over fewer than ten atoms. Our DFT code is version 0.2.0, and VASP is version 6.6.1, in our patched build r10. PET-MAD gives forces in two ways, as the gradient of its energy and by a quicker direct prediction, which needn't agree with it. This cell was quenched with the gradient, and the glasses in the method's own check against measurements with the direct forces. The optical permittivity is from r²SCAN in VASP.", "check_against_measurements": {"summary": "This method failed its check, against internal photoemission from one group on 12 channels and photoemission from seven groups on silicon. Between channels, a change in the insulator's conduction edge over the channel's valence edge was 0.68 eV off (root mean square), where 0.5 was allowed and predicting no change gives 0.70. A change of insulator was 0.69 eV off for electrons, against 0.64, and 0.87 for holes, against 0.92. Without silica, both were about twice as far off as predicting no change. Against internal photoemission, the conduction edges of insulators other than silica lay 0.5 eV too low on silicon, on average, and 0.5 eV too high on germanium. Barriers for holes were 0.7 eV too high on average, and Al₂O₃'s and HfO₂'s on silicon 0.9 to 2.3 eV too high. Nine of the alloy channels weren't compared, SiGe among them. The channel's gap, which the barrier for electrons subtracts, is unchecked, as are the density, the permittivity and the bonds.", "properties": {}}, "caveats": ["By our own rule, a cell is partly crystallised if its cations' strongest Bragg peak is over half a perfect crystal's. Glassy ones have 0.15 to 0.4 of it, and some lie between.", "The hybrid's gaps of these glasses can miss those of real films by about 2 eV either way. Silica's is 9.9 eV against a measured 8.9 (Afanas'ev and Stesmans, 2000)."], "quench_ps": 14.7, "partly_crystallised": false, "density_g_cm3": 3.552, "optical_permittivity_zz": 4.396, "gap_ev": {"r2scan": 3.466, "hse06": 4.676, "dielectric_dependent_pbe0": 5.226, "dielectric_dependent_pbe0_with_vibrations": 4.909}, "cations": {"Ti": {"anions_around": 5.143, "median_bond_angstrom": 1.903}, "Zr": {"anions_around": 6.143, "median_bond_angstrom": 2.099}}, "largest_force_left_ev_angstrom": 0.026, "structure_from_learned_potential": {"lattice_angstrom": [[11.379, 0.0, 0.0], [0.0, 11.379, 0.0], [0.0, 0.0, 11.379]], "sites_fractional": [["O", 0.6071, 0.0332, 0.9131], ["O", 0.5768, 0.1021, 0.5383], ["O", 0.8159, 0.2847, 0.1559], ["O", 0.0085, 0.8802, 0.8866], ["O", 0.8407, 0.004, 0.8533], ["O", 0.6833, 0.7069, 0.0559], ["Ti", 0.7371, 0.3307, 0.7408], ["Ti", 0.941, 0.9937, 0.4772], ["Ti", 0.4451, 0.1948, 0.0572], ["Ti", 0.9511, 0.0232, 0.9842], ["Ti", 0.1713, 0.8488, 0.8794], ["Ti", 0.9549, 0.5122, 0.7402], ["Ti", 0.7354, 0.1154, 0.9083], ["O", 0.7072, 0.7892, 0.818], ["O", 0.918, 0.1256, 0.2822], ["O", 0.5892, 0.3758, 0.7356], ["Ti", 0.0665, 0.0446, 0.2588], ["O", 0.6876, 0.2481, 0.3479], ["O", 0.3469, 0.2904, 0.1438], ["Ti", 0.7134, 0.3794, 0.4279], ["O", 0.3254, 0.4978, 0.8716], ["O", 0.9052, 0.1307, 0.5756], ["Zr", 0.7388, 0.1153, 0.2403], ["Ti", 0.9543, 0.2909, 0.2419], ["O", 0.3867, 0.0545, 0.0925], ["O", 0.476, 0.6736, 0.4494], ["O", 0.9815, 0.1692, 0.9348], ["O", 0.6813, 0.6407, 0.6208], ["O", 0.1315, 0.7507, 0.2219], ["O", 0.225, 0.9852, 0.8161], ["Zr", 0.3092, 0.1205, 0.7496], ["Ti", 0.1865, 0.5753, 0.8541], ["O", 0.6833, 0.4823, 0.1312], ["Ti", 0.9261, 0.5586, 0.4247], ["O", 0.1363, 0.3121, 0.5315], ["O", 0.5069, 0.3752, 0.0129], ["O", 0.9875, 0.9081, 0.334], ["O", 0.7298, 0.1678, 0.7415], ["Ti", 0.5501, 0.6908, 0.9747], ["O", 0.2261, 0.9882, 0.2745], ["O", 0.49, 0.8269, 0.9086], ["O", 0.2397, 0.4883, 0.14], ["O", 0.5828, 0.5876, 0.8538], ["Ti", 0.7181, 0.6295, 0.7724], ["O", 0.3499, 0.31, 0.695], ["O", 0.7782, 0.5163, 0.3589], ["O", 0.8109, 0.0655, 0.0604], ["Ti", 0.6824, 0.3382, 0.0713], ["O", 0.032, 0.4101, 0.1603], ["O", 0.5705, 0.4324, 0.4746], ["Ti", 0.4768, 0.982, 0.5639], ["O", 0.9245, 0.3481, 0.388], ["O", 0.6318, 0.9822, 0.2406], ["Zr", 0.0751, 0.5984, 0.1497], ["O", 0.7135, 0.9502, 0.6739], ["O", 0.7684, 0.3276, 0.574], ["O", 0.1779, 0.8289, 0.4642], ["O", 0.7296, 0.2893, 0.9233], ["O", 0.7852, 0.0197, 0.4383], ["O", 0.1262, 0.6426, 0.9874], ["Ti", 0.4493, 0.5163, 0.4227], ["O", 0.1698, 0.3004, 0.9806], ["O", 0.3204, 0.4784, 0.5043], ["O", 0.9464, 0.8996, 0.6044], ["O", 0.4438, 0.6118, 0.0619], ["O", 0.2075, 0.7217, 0.7896], ["Ti", 0.3095, 0.921, 0.1443], ["Ti", 0.4018, 0.4718, 0.1205], ["Ti", 0.5682, 0.9127, 0.8044], ["Zr", 0.8716, 0.8565, 0.7557], ["O", 0.1084, 0.2121, 0.2235], ["O", 0.065, 0.5799, 0.3449], ["Ti", 0.5709, 0.7405, 0.5584], ["Zr", 0.5516, 0.8493, 0.3077], ["O", 0.4495, 0.4826, 0.268], ["Ti", 0.2359, 0.3993, 0.6134], ["O", 0.4916, 0.8279, 0.6635], ["Ti", 0.1827, 0.329, 0.1294], ["O", 0.6622, 0.7168, 0.2879], ["O", 0.1512, 0.2202, 0.757], ["O", 0.4701, 0.0289, 0.7338], ["Ti", 0.0664, 0.7603, 0.3667], ["O", 0.9252, 0.7106, 0.4483], ["O", 0.2447, 0.856, 0.0183], ["Ti", 0.0574, 0.2882, 0.8583], ["O", 0.4055, 0.9376, 0.4185], ["O", 0.6051, 0.8719, 0.481], ["O", 0.1468, 0.5061, 0.6961], ["O", 0.7966, 0.4837, 0.7911], ["O", 0.313, 0.0495, 0.5795], ["O", 0.4041, 0.2068, 0.8947], ["Zr", 0.4466, 0.3764, 0.8356], ["O", 0.0404, 0.467, 0.8732], ["O", 0.8992, 0.6713, 0.757], ["O", 0.098, 0.0626, 0.4422], ["Ti", 0.2405, 0.9721, 0.4456], ["Ti", 0.7291, 0.0804, 0.5876], ["Ti", 0.7431, 0.6253, 0.1853], ["O", 0.0504, 0.9964, 0.1087], ["O", 0.4185, 0.8245, 0.1943], ["O", 0.9463, 0.4905, 0.5745], ["O", 0.6026, 0.1985, 0.1194], ["O", 0.9012, 0.634, 0.1666], ["O", 0.9373, 0.3287, 0.7362], ["Zr", 0.9653, 0.2937, 0.559]]}, "structure_after_r2scan": {"lattice_angstrom": [[11.517, 0.326, 0.217], [0.326, 11.392, -0.118], [0.217, -0.118, 11.056]], "sites_fractional": [["O", 0.6152, 0.0397, 0.9046], ["O", 0.5656, 0.0967, 0.5372], ["O", 0.8063, 0.2886, 0.1621], ["O", 0.0045, 0.8785, 0.8823], ["O", 0.8617, 0.0299, 0.8291], ["O", 0.6457, 0.732, 0.1339], ["Ti", 0.7322, 0.3462, 0.7484], ["Ti", 0.9467, 0.9986, 0.4706], ["Ti", 0.4503, 0.1949, 0.0623], ["Ti", 0.955, 0.0315, 0.9749], ["Ti", 0.1673, 0.8441, 0.8811], ["Ti", 0.9524, 0.5128, 0.7478], ["Ti", 0.7368, 0.1214, 0.893], ["O", 0.72, 0.8117, 0.8219], ["O", 0.9222, 0.1215, 0.2695], ["O", 0.5854, 0.4004, 0.7493], ["Ti", 0.0727, 0.0387, 0.2459], ["O", 0.6945, 0.2381, 0.3697], ["O", 0.3442, 0.2913, 0.1522], ["Ti", 0.719, 0.3797, 0.4312], ["O", 0.3201, 0.4945, 0.8644], ["O", 0.8975, 0.1376, 0.5645], ["Zr", 0.7435, 0.111, 0.2438], ["Ti", 0.9511, 0.2847, 0.2334], ["O", 0.3979, 0.0537, 0.0904], ["O", 0.4568, 0.6661, 0.4907], ["O", 0.9881, 0.1825, 0.9454], ["O", 0.6857, 0.641, 0.6308], ["O", 0.1142, 0.7379, 0.208], ["O", 0.213, 0.9864, 0.8262], ["Zr", 0.3051, 0.1102, 0.7531], ["Ti", 0.1846, 0.5793, 0.8418], ["O", 0.6689, 0.4887, 0.1456], ["Ti", 0.9312, 0.5575, 0.4249], ["O", 0.1378, 0.308, 0.5164], ["O", 0.5022, 0.3745, 0.0152], ["O", 0.9924, 0.9063, 0.3248], ["O", 0.7169, 0.1832, 0.7303], ["Ti", 0.5318, 0.7121, 0.0205], ["O", 0.2302, 0.9741, 0.2598], ["O", 0.4927, 0.8396, 0.9238], ["O", 0.2261, 0.4859, 0.1314], ["O", 0.6105, 0.6246, 0.9006], ["Ti", 0.7244, 0.6474, 0.7867], ["O", 0.3542, 0.2883, 0.6926], ["O", 0.7864, 0.5133, 0.3593], ["O", 0.8131, 0.0674, 0.0511], ["Ti", 0.6733, 0.3415, 0.0785], ["O", 0.0263, 0.4025, 0.1507], ["O", 0.5748, 0.4391, 0.471], ["Ti", 0.4791, 0.971, 0.5586], ["O", 0.9255, 0.34, 0.3863], ["O", 0.6436, 0.9788, 0.2285], ["Zr", 0.0605, 0.5903, 0.1351], ["O", 0.731, 0.9582, 0.6592], ["O", 0.7742, 0.3502, 0.5809], ["O", 0.1844, 0.8179, 0.4486], ["O", 0.7296, 0.2932, 0.9258], ["O", 0.7885, 0.0192, 0.4227], ["O", 0.1162, 0.6559, 0.9749], ["Ti", 0.4404, 0.5166, 0.438], ["O", 0.1835, 0.2945, 0.9706], ["O", 0.3213, 0.4589, 0.5197], ["O", 0.9636, 0.8997, 0.5929], ["O", 0.4224, 0.609, 0.056], ["O", 0.2107, 0.7229, 0.7762], ["Ti", 0.3249, 0.9199, 0.1272], ["Ti", 0.3891, 0.4738, 0.1241], ["Ti", 0.5694, 0.9093, 0.8056], ["Zr", 0.8786, 0.8648, 0.7465], ["O", 0.1093, 0.2039, 0.2133], ["O", 0.0649, 0.5698, 0.3368], ["Ti", 0.593, 0.7264, 0.5293], ["Zr", 0.5651, 0.8471, 0.2877], ["O", 0.4304, 0.4988, 0.2749], ["Ti", 0.2298, 0.3753, 0.6179], ["O", 0.5237, 0.8288, 0.6592], ["Ti", 0.1821, 0.3234, 0.1255], ["O", 0.6525, 0.6968, 0.3562], ["O", 0.1497, 0.2302, 0.7408], ["O", 0.4635, 0.0229, 0.7354], ["Ti", 0.0649, 0.756, 0.362], ["O", 0.9228, 0.7109, 0.4463], ["O", 0.2545, 0.8435, 0.0132], ["Ti", 0.0583, 0.2953, 0.8616], ["O", 0.4079, 0.9301, 0.4007], ["O", 0.6017, 0.8775, 0.4669], ["O", 0.1387, 0.4962, 0.6973], ["O", 0.796, 0.4943, 0.8021], ["O", 0.3064, 0.0319, 0.5803], ["O", 0.4057, 0.2009, 0.9008], ["Zr", 0.4373, 0.364, 0.8325], ["O", 0.0346, 0.4698, 0.8864], ["O", 0.9017, 0.6746, 0.7592], ["O", 0.1003, 0.0576, 0.433], ["Ti", 0.2461, 0.959, 0.438], ["Ti", 0.721, 0.085, 0.5725], ["Ti", 0.7347, 0.6127, 0.221], ["O", 0.0595, 0.9909, 0.0913], ["O", 0.4351, 0.8153, 0.1709], ["O", 0.9513, 0.4896, 0.5753], ["O", 0.6023, 0.2048, 0.1308], ["O", 0.8831, 0.627, 0.1685], ["O", 0.9362, 0.3316, 0.7422], ["Zr", 0.9698, 0.2918, 0.5603]]}, "run_times": ["r²SCAN and HSE06 on the channel's crystal in our DFT code (8 atoms): 44 s on 16 vCPUs (Intel Xeon).", "melt and quench of the insulator on the channel with PET-MAD, 10 runs (224 atoms): 957 to 1,257 s each on 16 vCPUs (AMD EPYC).", "r²SCAN relaxation of the stack in our DFT code, 10 runs (224 atoms): 175 to 385 s each on 16 vCPUs (AMD EPYC, Intel Xeon).", "melt, quench and vibrations of the glass with PET-MAD, on its energy's gradient, 6 runs (105 atoms): 2,030 to 4,147 s each on 4 vCPUs (AMD EPYC, Intel Xeon).", "r²SCAN relaxation of the glass in our DFT code, 6 runs (105 atoms): 152 to 513 s each on 16 vCPUs (AMD EPYC, Intel Xeon).", "levels of the glass in our DFT code, once with HSE06 and twice with dielectric-dependent PBE0, 6 runs (105 atoms): 256 to 334 s each on 16 vCPUs (AMD EPYC)."]}